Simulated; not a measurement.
{"formula": "Sc5ZrIr4", "space_group": "P4/mmm", "property": "Mössbauer parameters", "of": {"nucleus": "193Ir"}, "method": {"name": "r²SCAN", "program": "dft", "known_error": "These runs use's own PAW data, which differ from the ground state's."}, "notes": ["Spin–orbit coupling is left out, which can move the gradients at and beside Ir. In our tests it moved some heavy elements' by next to nothing, and Bi's in Bi₂Se₃ by over half."], "structure": {"cell": {"a": 3.197, "c": 17.599}, "sites": [["Sc", "1a", 0, 0, 0], ["Sc", "2g", 0, 0, 0.1846], ["Sc", "2g", 0, 0, 0.3683], ["Zr", "1d", 0.5, 0.5, 0.5], ["Ir", "2h", 0.5, 0.5, 0.0924], ["Ir", "2h", 0.5, 0.5, 0.2776]], "relaxed_in": "r²SCAN", "starting_structure": "a calculated one from the Alexandria database"}, "values": {"sites": {"Ir1": {"isomer_shift_mm_per_s": 1.15, "quadrupole_splitting_mm_per_s": 0.47, "Vzz_1e21_V_per_m2": 3.03, "asymmetry": 0, "Vzz_axis": "along c"}, "Ir2": {"isomer_shift_mm_per_s": 1.33, "quadrupole_splitting_mm_per_s": 0.47, "Vzz_1e21_V_per_m2": 3.03, "asymmetry": 0, "Vzz_axis": "along c"}}, "mean_isomer_shift_mm_per_s": 1.24}, "ground_state": {"method": "r²SCAN", "program": "dft", "energy_above_hull_meV_per_atom": 68, "magnetic_order": "none"}, "notes_on_the_results": {"notes": ["The parameters are for atoms at rest. Velocities are for the γ ray of 73 keV. The splitting has the sign of eQVzz, for the ground level's tabulated quadrupole moment Q of +751 mb (Stone, IAEA, INDC(NDS)-0833, 2021). A site's number counts its element's sites in the structure's order.", "By Löwdin's projections in the DFT code, Ir1's d orbitals hold 8.12 electrons, and dxy + dx²−y² − (dxz + dyz)/2 − dz² is −0.02, with z along the axis of Vzz; Ir2's d orbitals hold 8.12 electrons, and dxy + dx²−y² − (dxz + dyz)/2 − dz² is −0.02, with z along the axis of Vzz. These counts move charge from anions to cations, so they compare only between sites with like neighbours, and to about 0.03 electron. A positive imbalance makes Vzz more positive, but uneven p orbitals, which aren't counted, often outweigh it.", "The isomer shift is against Ir metal, from the density at the nucleus by a straight line that is fitted to the measured shifts of 7 sites. So few sites make the known error itself unsure, and five of them are complex ions, which we calculated in salts of our own choice."]}, "run_times": {"this_property": ["r²SCAN single point with electric field gradients (10 atoms, 2,166 k-points): 7.3 min on 4 vCPUs (Intel Xeon).", "r²SCAN single point with electric field gradients on a coarser k-mesh as a check (10 atoms, 1,024 k-points): 52 s on 4 vCPUs (Intel Xeon).", "r²SCAN single point (10 atoms, 512 k-points): 26 s on 4 vCPUs (AMD EPYC).", "Together these used 35 vCPU-minutes."]}}